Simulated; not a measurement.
{"formula": "Fe4AgAl5", "space_group": "P4/mmm", "property": "magnetic moments under pressure", "method": {"name": "r²SCAN, from cells of slightly less and more volume with the shape and atoms relaxed, at 0 K", "program": "dft", "known_error": "In our tests of r²SCAN on three strongly magnetic metals, the net moment's fall with pressure was within 12% of the measured one in two of them, but three times too small in YFe₂, and in 29 crystals whose d ln m/d ln V was 1 or more, another meta-GGA found no magnetic order in half, and typically differed by a factor of two in the rest."}, "notes": ["The remaining notes are on the crystal's structure and ground state.", "r²SCAN puts the magnetic metals Cr, Fe and Co too low in energy beside many of their compounds, so one that has been made can seem unstable, most of all where that element is among its competing phases.", "r²SCAN can give a metal moments that are too large, or that the real one lacks, and can choose the wrong order."], "structure": {"cell": {"a": 2.981, "c": 14.634}, "sites": [["Fe", "2g", 0, 0, 0.2142], ["Fe", "2g", 0, 0, 0.4102], ["Ag", "1a", 0, 0, 0], ["Al", "1d", 0.5, 0.5, 0.5], ["Al", "2h", 0.5, 0.5, 0.1246], ["Al", "2h", 0.5, 0.5, 0.3095]], "relaxed_in": "r²SCAN", "starting_structure": "a calculated one from the Alexandria database"}, "values": {"log_moment_slope_with_log_volume": 2.04, "hydrostatic_bulk_modulus_GPa": 116}, "ground_state": {"method": "r²SCAN", "program": "dft", "energy_above_hull_meV_per_atom": 58, "magnetic_order": "antiferromagnetic"}, "notes_on_the_results": {"notes": ["With 2% less and more volume (steps of 0.02 in ln V), and the shape and atoms relaxed, in the same magnetic order, the pressure changes by +2.43 and −2.20 GPa, which is a bulk modulus of 116 GPa. Each 1% of volume changes a by 0.35% and c by 0.30%.", "The integral of the spin density's size, which is 0.86 μB per atom, changes by −4.17% when squeezed and by +4.00% when stretched, so d ln m/d ln V is 2.04."]}, "run_times": {"this_property": ["r²SCAN relaxation in a fixed cell, 5 runs (20 atoms, 392 k-points, spin-polarised): from 27 s (2 steps) to 46 s (5 steps) on 16 vCPUs (AMD EPYC), summing to 2.8 min."]}}